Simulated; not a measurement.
{"material": "amorphous Al₅₆Si₄₄ oxide", "nominal_atomic_percent": {"Al": 20.59, "O": 63.24, "Si": 16.18}, "how_its_cells_were_made": "The learned potential PET-MAD-S 1.6 cooled 6 melts of about 99 atoms (starting temperature 3700 to 4400 K) at 81 to 97 K/ps, with its pressure corrected to DFT's, to 45% of their starting temperature, and then to 300 K in a few ps. VASP, in r²SCAN+rVV10 without spin, then relaxed each glass's atoms and volume at 0 K. Springs kept the hot anions from pairing. So fast a quench leaves more disorder than a real glass has, and the composition may really crystallise or unmix.", "cell": "Number 4 of 6. One cell's values scatter about the glass's.", "atoms_in_the_cell": {"Al": 22, "O": 65, "Si": 16}, "structure": {"method": "A learned potential's quench, last relaxed in r²SCAN+rVV10 by our DFT code.", "cubic_cell_side_angstrom": 10.529, "positions_angstrom": {"Al": [[4.36, 4.1, 7.52], [6.0, 8.27, 3.97], [10.11, 5.61, 2.55], [3.08, 8.6, 5.13], [5.24, 3.54, 10.17], [1.19, 8.37, 3.09], [1.35, 2.63, 1.9], [3.75, 8.97, 1.88], [7.25, 4.13, 2.11], [9.58, 2.65, 3.59], [5.42, 9.13, 6.84], [1.72, 7.6, 0.67], [7.36, 10.12, 8.46], [7.62, 6.74, 0.6], [4.97, 6.47, 1.53], [3.87, 5.47, 4.82], [3.42, 7.2, 7.42], [9.96, 6.13, 9.87], [0.48, 0.1, 1.71], [5.52, 0.44, 0.83], [0.88, 2.22, 6.39], [1.23, 4.23, 4.46]], "O": [[1.83, 9.24, 1.36], [9.0, 0.04, 5.47], [6.72, 5.75, 1.74], [2.94, 8.99, 6.91], [3.61, 7.82, 9.07], [8.48, 2.5, 4.96], [3.4, 7.27, 1.07], [3.36, 2.81, 2.54], [3.24, 6.9, 5.57], [4.53, 4.58, 0.89], [0.29, 7.74, 9.99], [2.86, 8.91, 3.45], [10.23, 1.75, 2.15], [9.32, 7.81, 5.9], [8.84, 9.3, 8.84], [0.88, 9.6, 8.29], [8.45, 3.78, 8.19], [5.91, 4.5, 8.72], [7.73, 8.95, 3.96], [8.16, 6.11, 9.38], [8.94, 1.91, 9.91], [0.96, 6.88, 2.12], [1.92, 0.84, 6.51], [9.33, 5.83, 0.91], [4.58, 1.85, 0.17], [7.12, 0.96, 1.58], [1.22, 3.89, 6.83], [0.48, 2.64, 4.71], [6.96, 3.26, 0.39], [4.69, 9.48, 0.32], [8.07, 8.33, 1.28], [2.87, 0.61, 8.96], [9.17, 6.97, 3.27], [3.04, 5.45, 7.81], [0.2, 5.65, 4.68], [0.65, 5.13, 9.17], [1.9, 2.32, 0.26], [5.25, 7.31, 7.11], [6.7, 0.72, 9.75], [5.88, 3.39, 2.92], [4.83, 0.21, 7.06], [1.09, 8.16, 4.88], [5.26, 8.05, 2.46], [10.38, 10.34, 0.13], [0.89, 4.19, 2.64], [2.86, 4.14, 4.82], [0.84, 6.56, 7.03], [7.22, 9.23, 6.63], [3.85, 1.18, 4.66], [8.84, 4.09, 2.83], [1.89, 0.97, 2.69], [5.07, 5.04, 6.08], [5.85, 7.12, 10.47], [10.16, 9.37, 2.79], [3.73, 3.27, 9.03], [6.43, 6.78, 4.73], [6.4, 1.05, 5.24], [4.73, 2.7, 6.63], [7.43, 5.78, 6.96], [5.93, 9.07, 8.66], [4.9, 9.0, 5.1], [4.41, 0.24, 2.29], [7.84, 1.28, 7.46], [10.3, 1.88, 7.65], [4.28, 5.5, 3.09]], "Si": [[7.59, 1.69, 0.23], [3.13, 1.94, 9.83], [10.33, 9.33, 9.45], [4.49, 4.0, 2.44], [7.91, 1.26, 5.73], [6.12, 6.27, 6.19], [3.44, 1.22, 3.13], [4.91, 1.32, 5.9], [2.2, 10.33, 7.69], [8.41, 9.07, 5.54], [0.19, 7.01, 5.58], [7.45, 5.02, 8.37], [1.39, 5.17, 7.74], [4.98, 8.31, 9.74], [8.8, 8.39, 2.69], [8.95, 2.25, 8.32]]}}, "density": {"method": "The volume that VASP's r²SCAN+rVV10 gave after the learned potential's quench.", "known_error": "It was 4% from the measured density (root mean square) in 45 oxide glasses and dense films.", "g_per_cm3": 2.96}, "thermal_conductivity": {"method": "Calculated by the harmonic theory of Allen and Feldman, in r²SCAN+rVV10 without spin, by our plane-wave PAW DFT code. That relaxed the cell's atoms again at its volume, to 0.003 eV/Å, and found its force constants by perturbation theory, at 500 eV and Γ. They were interpolated to 4×4×4 wavevectors, with the long-ranged forces of the Born charges. A mode's diffusivity sums its couplings to the others by the heat flux, and we gave that sum's delta function a Gaussian's standard deviation of 1.5 meV, which is four spacings of the lower half of the modes. The modes have Bose–Einstein statistics, and the structure is frozen at every temperature. Anharmonicity, the long free paths of sound waves, any electrons' heat and a film's interfaces are left out.", "known_error": "It usually reads low, and it failed its check on films. For about 55 bulk oxide glasses at room temperature, it gave a median 0.8 of the measured value, and 0.65 to 1.1 for eight in ten. About a quarter of those were measured as diffusivities, which we multiplied by our own heat capacities. For 19 oxide and nitride films the median was 0.8 too, but that range was 0.5 to 1.6, and it predicted the changes between one laboratory's films no better than assuming none. In–Zn and In–Ga–Zn oxides read 0.45 to 0.75, and no oxide of Hf or Zr could be checked. Other temperatures are nearly unchecked, and the cold values can be much lower still, as Si₃N₄'s was at 100 K.", "at_300_k_w_per_m_k": 1.2, "along_x_y_and_z_at_300_k_w_per_m_k": [1.18, 1.21, 1.19], "by_temperature_w_per_m_k": {"100 K": 0.48, "150 K": 0.741, "200 K": 0.94, "250 K": 1.09, "300 K": 1.2, "400 K": 1.34, "500 K": 1.42, "600 K": 1.48}}, "dielectric_response": {"method": "Perturbation theory in r²SCAN+rVV10 by our DFT code, on a shifted 2×2×2 mesh, with the ions' part from the harmonic modes at Γ. One soft mode can dominate that part in a cell.", "known_error": "These weren't themselves checked against measurements. In 356 oxide cells both constants were a median 2% above those of a method in VASP, whose static constant erred by about 25% against measured oxides. That one was 1.6 to 1.8 times too high for five of nine films with much La or Zr, and only 0.4 to 0.6 of the four highest measured constants, those of Nb₂O₅, SrTa₂O₆, LaLuO₃ and a bismuth borate.", "electronic_dielectric_constant": 2.65, "static_dielectric_constant": 7.29, "mean_born_charges_e": {"Al": 2.81, "O": -1.75, "Si": 3.24}}, "run_times": ["r²SCAN+rVV10 relaxation, perturbation theory with a field and Allen–Feldman sums in our DFT code (103 atoms): 378 s on 16 vCPUs (AMD EPYC)."]}